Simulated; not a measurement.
{"formula": "TiW4Si10", "space_group": "I4/mmm", "property": "plasma frequency and Fermi velocity", "method": {"name": "r²SCAN", "program": "The DFT code and BoltzTraP2 26.3.1", "known_error": "In our tests on 28 metals, its plasma frequencies missed the measured ones by 13% in the median and were mostly too high, most of all in the magnets Fe and FeSn, at 1.7 and 2.6 times the measured."}, "notes": ["BoltzTraP2 interpolated the bands from 4305 irreducible k-points. The sums over the Fermi surface are at 300 K, without spin–orbit coupling. The plasma frequency is Drude's, unscreened. All electrons are taken to have one mean free path λ, which isn't calculated. Correlations that make electrons heavier are left out."], "structure": {"cell": {"a": 3.204, "c": 39.471}, "sites": [["Ti", "2a", 0, 0, 0], ["W", "4e", 0, 0, 0.2005], ["W", "4e", 0, 0, 0.3985], ["Si", "4e", 0, 0, 0.0675], ["Si", "4e", 0, 0, 0.1338], ["Si", "4e", 0, 0, 0.2668], ["Si", "4e", 0, 0, 0.3324], ["Si", "4e", 0, 0, 0.4654]], "relaxed_in": "r²SCAN", "starting_structure": "a calculated one, made by putting other elements into a structure from the Materials Project or the Crystallography Open Database and relaxing it with the learned potential PET-OMat"}, "values": {"plasma_frequency_eV": 3.07, "rms_fermi_velocity_1e5_m_per_s": 5.35, "resistivity_times_mean_free_path_1e-16_ohm_m2": 29.9, "lowest_plasma_frequency_eV": 1.18, "highest_plasma_frequency_eV": 3.67, "resistivity_times_mean_free_path_along_best_axis_1e-16_ohm_m2": 21.1, "resistivity_times_mean_free_path_along_worst_axis_1e-16_ohm_m2": 179}, "ground_state": {"method": "r²SCAN", "program": "dft", "energy_above_hull_meV_per_atom": 30, "magnetic_order": "none"}, "notes_on_the_results": {"notes": ["The plasma frequency is 3.67 eV in the ab plane and 1.18 along c, with a root mean square of 3.07. On their own k-mesh, these sums have 0.17 states per eV and atom at the Fermi level.", "The resistivity times λ is 21.1 × 10⁻¹⁶ Ω m² in the ab plane and 179 along c, with a harmonic mean of 29.9."]}, "run_times": {"this_property": ["r²SCAN single point with band energies, 14 runs (15 atoms, 225 k-points): from 7 s (bands at 51 k-points) to 39 s (bands at 1,435 k-points) on 16 vCPUs, summing to 5.5 min.", "BoltzTraP2, band interpolation and Boltzmann transport, 5 runs (15 atoms, 6 bands): from 4 s (51 irreducible k-points) to 26 s (1,697 irreducible k-points) on 4 vCPUs, summing to 53 s.", "BoltzTraP2, band interpolation and Boltzmann transport (15 atoms, 6 bands, 4,305 irreducible k-points): 2.0 min on 32 vCPUs (AMD EPYC).", "Together these used 2.6 vCPU-hours."]}}